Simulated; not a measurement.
{"formula": "Li2Cr(AsO4)(CO3)", "space_group": "P2_1/m", "property": "magnetic ground state among collinear orders", "method": {"name": "r²SCAN+U (U = 1 eV on Cr)", "program": "dft", "known_error": "On oxides and halides with a U in our tests, it told rightly whether a magnet has a net moment or is an antiferromagnet in 158 of 184, missed measured ordered moments by 0.3 μB on average, and gave an order to 10 of 11 that really have none. Its competing phases and elements may have used any of our builds. Put on one zero, their energies agreed within 0.13 meV per atom in nine of ten, but about one magnetic run in fifty ended in another state."}, "notes": ["The moments are spins alone, and a site's is that within a sphere whose radius is about 0.4 of its atom's shortest bond.", "In our tests on oxides, the gap in r²SCAN with a U missed measured ones by 0.5 eV on average, and was about as often too wide as too narrow."], "caution": "Some of these results are doubtful; see the notes after them.", "structure": {"cell": {"a": 5.036, "b": 6.48, "c": 8.442, "beta": 93.65}, "sites": [["Li", "4f", 0.2168, 0.0069, 0.2842], ["Cr", "2e", 0.7933, 0.25, 0.1669], ["C", "2e", 0.7239, 0.25, 0.4478], ["As", "2e", 0.2805, 0.25, 0.9183], ["O", "2e", 0.1613, 0.25, 0.1014], ["O", "2e", 0.5276, 0.25, 0.3384], ["O", "2e", 0.6164, 0.25, 0.9492], ["O", "2e", 0.6913, 0.25, 0.5934], ["O", "2e", 0.9577, 0.25, 0.3893], ["O", "4f", 0.171, 0.0477, 0.8098]], "relaxed_in": "r²SCAN+U (U = 1 eV on Cr)", "starting_structure": "a calculated one from the Materials Project"}, "values": {"magnetic_order": "antiferromagnetic", "kind_of_order_is_decided_in_this_method": true, "net_moment_μB_per_formula_unit": 0.0, "site_moments_μB": {"Cr": [2.42, -2.42]}, "list_of_orders": [{"order": "the ground state's order (spins opposed in all of the Cr–Cr pairs at 4.85 Å, all at 5.04 Å and none at 6.71 Å)", "energy_meV_per_magnetic_atom": -3.1}, {"order": "spins opposed in all of the Cr–Cr pairs at 4.85 Å, all at 5.04 Å and all at 6.71 Å", "energy_meV_per_magnetic_atom": -3.1}, {"order": "spins opposed in half of the Cr–Cr pairs at 4.85 Å, all at 5.04 Å and half at 6.71 Å", "energy_meV_per_magnetic_atom": -3.1}, {"order": "spins opposed in all of the Cr–Cr pairs at 4.85 Å, none at 5.04 Å and none at 6.71 Å", "energy_meV_per_magnetic_atom": -2.2}, {"order": "parallel spins", "energy_meV_per_magnetic_atom": 0}]}, "ground_state": {"method": "r²SCAN+U", "program": "dft", "energy_above_hull_meV_per_atom": 43}, "notes_on_the_results": {"notes": ["By their coarse meshes of k-points, the list's energies can be several meV off.", "Spins are opposed in all of the Cr–Cr pairs at 4.85 Å and in all at 5.04 Å. The spins form (1 0 −1) layers 1.1 to 3.3 Å apart, two up and two down.", "This is the lowest state found from 11 collinear starts. The list's distances and energies, per Cr, are from rougher runs with fewer k-points, on the structure relaxed from parallel spins. With the full k-points, and relaxed only where that promised a gain, this state lies 3.1 meV per Cr below parallel spins. Relaxing this order promised next to no gain, so its structure is the one to which the parallel start relaxed. In rougher runs, whose k-points may differ, another magnetic order lies level with the one that is given, and has a gap in r²SCAN+U that is about 0.3 eV wider. The list leaves out further states, from −2.2 up."]}}